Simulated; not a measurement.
{"formula": "Li4NpTa3N8", "space_group": "R-3m", "property": "relaxed structure and formation energy", "method": {"name": "r²SCAN", "program": "dft", "known_error": "On compounds of Pa to Cm in our tests, with or without rVV10, it missed over 50 measured formation enthalpies by 0.07 to 0.08 eV per atom and 147 volumes by 2.2% on average."}, "notes": ["A learned potential took the relaxation's first steps, and DFT finished it. No distortion of lower symmetry was looked for, except any that an order of spins or orbitals brings, so the crystal may be unstable against one.", "The values with spin–orbit coupling rest on a further run, with no atom moved and the spins started along c. All the others leave it out. With Pa to Cm we haven't tested the coupling's effect on the formation energy against measurement, and it can differ much between functionals and between programs.", "The hull is built from a list of measured and predicted phases of these elements, in the same method. Most of those were relaxed by a learned potential and then loosely by DFT, which in a few left the potential's cell as it was.", "In our tests the cohesive energies of 22 transition metals missed by 0.4 eV per atom on average, and a compound carries its elements' errors in proportion.", "In our tests the cohesive energies of Th to Cm missed by up to 1 eV per atom.", "The states at the Fermi level are averaged over about 0.1 eV.", "A label such as Li1 counts that element's sites, in the structure's order.", "The formation energy is relative to bcc Li, α-Np, bcc Ta and N₂ molecules.", "Our list of phases has no other structure of this formula, so none was compared.", "A partly filled 5f shell has several states in r²SCAN, and a calculation can end in one that is up to 0.1 eV per atom above the lowest, with another gap and another ranking of the magnetic orders. In our tests, r²SCAN's volumes for metals with moments on uranium, plutonium or americium ran from 6% too small to 15% too large.", "The moments on neptunium are the spins alone, without the orbital moment, which opposes the spin and is usually as large or larger. The real moments on neptunium, and their order, may be quite different, and in many such metals they vanish.", "Neptunium has no stable isotope, so this crystal is radioactive.", "r²SCAN can give a metal moments that are too large, or that the real one lacks, and can choose the wrong order."], "caution": "Some of these results are doubtful; see the notes after them.", "structure": {"cell": {"a": 6.325, "c": 15.212}, "sites": [["Li", "3a", 0, 0, 0], ["Li", "9e", 0.5, 0, 0], ["Np", "3b", 0, 0, 0.5], ["Ta", "9d", 0.5, 0, 0.5], ["N", "6c", 0, 0, 0.2392], ["N", "18h", 0.1612, 0.8388, 0.0948]], "relaxed_in": "r²SCAN", "before_relaxation": {"source": "a calculated one from the Alexandria database", "space_group": "R-3m", "cell": {"a": 6.347, "c": 15.319}, "sites": [["Li", "3a", 0, 0, 0], ["Li", "9e", 0.5, 0, 0], ["Np", "3b", 0, 0, 0.5], ["Ta", "9d", 0.5, 0, 0.5], ["N", "6c", 0, 0, 0.2391], ["N", "18h", 0.1623, 0.8377, 0.0946]]}}, "values": {"formation_energy_eV_per_atom": -1.191, "energy_above_hull_meV_per_atom": 84, "cohesive_energy_eV_per_atom": 5.74, "band_gap_eV": 0.0, "states_at_fermi_level_per_eV_per_atom": 0.17, "unenhanced_sommerfeld_coefficient_mJ_per_K2_per_mol_of_atoms": 0.39, "density_g_per_cm3": 8.69, "volume_Å3_per_atom": 10.98, "magnetic_order": "ferromagnetic", "kind_of_order_is_decided_in_this_method": false, "net_moment_μB_per_formula_unit": 2.0, "formation_energy_with_spin_orbit_eV_per_atom": -1.201, "band_gap_with_spin_orbit_eV": 0.0, "states_at_fermi_level_with_spin_orbit_per_eV_per_atom": 0.18, "dimensions_of_bonding": 3, "is_polar": false, "nearest_neighbours_Å": {"Ta–N": 2.1, "Np–N": 2.18, "Li–N": 2.28}, "neighbours": {"Li1": "6 N at 2.28 Å [LiN₆ octahedron, angles 84 to 96°]", "Li2": "6 N (2 at 2.32 and 4 at 2.35 Å) [LiN₆ octahedron, angles 85 to 95°]", "Np": "6 N at 2.18 Å, 6 Li at 3.12 Å and 6 Ta at 3.16 Å [NpN₆ octahedron, angles 83 to 97°]", "Ta": "6 N (4 at 2.10 and 2 at 2.13 Å), 6 Li at 3.12 Å, 2 Np at 3.16 Å and 4 Ta at 3.16 Å [TaN₆ octahedron, angles 83 to 97°]", "N1": "3 Ta at 2.13 Å and 3 Li at 2.32 Å", "N2": "2 Ta at 2.10 Å, 1 Np at 2.18 Å and 3 Li (1 at 2.28 and 2 at 2.35 Å)"}, "shortest_distances_of_other_pairs_Å": {"Li–Li": 3.16}, "lowest_mixture_of_other_formulas": [{"formula": "LiTaN2", "space_group": "I4_1/amd", "share_of_atoms": 0.75, "formation_energy_eV_per_atom": -1.276, "structure_is_from": "the Materials Project"}, {"formula": "Li3NpN3", "space_group": "Pm-3m", "share_of_atoms": 0.146, "formation_energy_eV_per_atom": -1.077, "structure_is_by_analogy": true}, {"formula": "Np2N3", "space_group": "Ia-3", "share_of_atoms": 0.104, "formation_energy_eV_per_atom": -1.549, "structure_is_from": "the Materials Project"}], "energy_above_that_mixture_meV_per_atom": 84}, "notes_on_the_results": {"notes": ["Through its 6 N, Li1 shares edges with 6 Li and 6 Ta, and corners with 6 Np. Through its 6 N, Li2 shares edges with 6 Li, 2 Np and 4 Ta, and corners with 6 Ta. Through its 6 N, Np shares edges with 6 Li and 6 Ta, and corners with 6 Li. Through its 6 N, Ta shares edges with 6 Li, 2 Np and 4 Ta, and corners with 6 Li.", "The magnetic order is undecided, since the lowest states are too close to rank with confidence.", "Its Fermi level lies about 0.4 eV above a gap of about 0.7 eV, with 1 electron between them for every 16 atoms. DFT can miss strong correlation in the 5f bands of neptunium, so the real states at the Fermi level may be quite different."]}, "run_times": {"relaxation_and_ground_state": ["The learned potential PET-OMat, first guess at the structure, which DFT may not use (16 atoms): 9 s on 4 vCPUs (AMD EPYC).", "r²SCAN single point, 3 runs (16 atoms): from 17 s (7×7×7 k-mesh, light settings) to 32 s (4×4×4 k-mesh, spin-polarised) on 4 vCPUs (Intel Xeon), summing to 75 s.", "r²SCAN single point, 17 runs (spin-polarised): from 10 s (16 atoms, 320 k-points, light settings) to 9.1 min (32 atoms, 200 k-points, light settings) on 16 vCPUs, summing to 44 min.", "r²SCAN single point (64 atoms, 128 k-points, spin-polarised, light settings): 20 min on 32 vCPUs (Intel Xeon).", "r²SCAN relaxation, 4 runs (spin-polarised): from 63 s (16 atoms, 6×6×6 k-mesh, 6 steps) to 8.3 min (32 atoms, 108 k-points, 13 steps) on 16 vCPUs, summing to 18 min.", "r²SCAN single point with band energies, 3 runs (16 atoms, 11×11×11 k-mesh, spin-polarised): from 45 s (bands at 28 k-points) to 2.4 min (bands at 162 k-points) on 16 vCPUs (Intel Xeon), summing to 4.0 min.", "r²SCAN single point with density of states (16 atoms, 5×5×5 k-mesh, 10×10×10 k-mesh for the density of states, spin-polarised): 17 s on 16 vCPUs (Intel Xeon).", "r²SCAN+SOC single point with density of states (16 atoms, 5×5×5 k-mesh, 10×10×10 k-mesh for the density of states): 2.5 min on 16 vCPUs (Intel Xeon).", "Together these used 29 vCPU-hours."]}}